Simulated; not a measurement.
{"formula": "K3BiPu2S6", "space_group": "C2/m", "property": "magnetic ground state among collinear orders", "method": {"name": "r²SCAN+rVV10", "program": "dft", "known_error": "On compounds of Ce, Yb and the actinides in our tests, it told rightly whether a magnet has a net moment or is an antiferromagnet in 29 of 41, and gave moments to 30 of 43 that have no magnetic order."}, "notes": ["The moments are spins alone, and a site's is that within a sphere whose radius is about 0.4 of its atom's shortest bond.", "A label such as S1 counts that element's sites, in the structure's order.", "The values with spin–orbit coupling rest on a further run, with no atom moved and the spins started along c. All the others leave it out. A small change in an actinide's spin doesn't show that the coupling matters little.", "A partly filled 5f shell has several states in r²SCAN, and a calculation can end in one that is up to 0.1 eV per atom above the lowest, with another gap and another ranking of the magnetic orders.", "The moments on plutonium are the spins alone, without the orbital moment, which opposes the spin and is usually as large or larger. The real moments on plutonium, and their order, may be quite different, or they may vanish. With five 5f electrons plutonium's real moment is about 1 μB at most, and with six it is zero, so a larger spin here doesn't mean a larger real moment.", "r²SCAN puts the filled 5f levels of plutonium too high and the empty ones too low, so the real gap may be much wider than r²SCAN's.", "With spin–orbit coupling a gap in r²SCAN+rVV10 is usually too narrow, so it needn't be nearer the real one than the gap without."], "caution": "Some of these results are doubtful; see the notes after them.", "structure": {"cell": {"a": 7.166, "b": 12.408, "c": 7.625, "beta": 108.28}, "sites": [["K", "2a", 0, 0, 0], ["K", "4g", 0, 0.3353, 0], ["Bi", "2d", 0, 0.5, 0.5], ["Pu", "4h", 0, 0.1669, 0.5], ["S", "4i", 0.2332, 0, 0.7082], ["S", "8j", 0.2377, 0.3318, 0.7089]], "relaxed_in": "r²SCAN+rVV10", "starting_structure": "a calculated one from the Alexandria database"}, "values": {"magnetic_order": "antiferromagnetic", "kind_of_order_is_decided_in_this_method": true, "net_moment_μB_per_formula_unit": 0.0, "site_moments_μB": {"Pu": [4.74, -4.74], "S1": [0.04, -0.04, 0.0], "S2": [0.04, -0.04, 0.0]}, "with_spin_orbit": {"sizes_of_spin_moments_μB": {"Pu": 4.56}}, "without_it_on_the_same_k_points": {"sizes_of_spin_moments_μB": {"Pu": 4.74}}}, "ground_state": {"method": "r²SCAN+rVV10", "program": "dft", "energy_above_hull_meV_per_atom": 0}, "notes_on_the_results": {"notes": ["By their coarse meshes of k-points, the list's energies can be several meV off.", "Spins are opposed in 1/3 of the Pu–Pu pairs at 4.14 Å.", "This is the lowest state found from 11 collinear starts. The list's distances and energies, per Pu, are from rougher runs with fewer k-points, on the structure relaxed from parallel spins. With the two compared states relaxed and with the full k-points, this state lies 11.4 meV per Pu below parallel spins. The list leaves out further states, from +0.3 up.", "In its magnetic order, a distortion shifts atoms by up to 0.02 Å, which is averaged out in the structure that is given.", "The ground state's band edges weren't searched for again with spin–orbit coupling, so its gap with that may be too wide."]}}